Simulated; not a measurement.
{"formula": "FrLiMgS2", "space_group": "I-4m2", "property": "relaxed structure and formation energy", "method": {"name": "r²SCAN+rVV10", "program": "dft", "known_error": "On compounds with a large volume per atom in our tests, it missed measured formation enthalpies by 0.06 eV per atom and volumes by 1.7% on average."}, "notes": ["A learned potential took the relaxation's first steps, and DFT finished it. No distortion of lower symmetry was looked for, except any that an order of spins or orbitals brings, so the crystal may be unstable against one.", "The values with spin–orbit coupling rest on a further run, with no atom moved. All the others leave it out.", "The hull is built from a list of measured and predicted phases of these elements, in the same method. Most of those were relaxed by a learned potential and then loosely by DFT, which in a few left the potential's cell as it was.", "Our list of phases has no other structure of this formula, so none was compared.", "Nearly all the compounds of Fr from which the hull is built are copies of like elements' compounds, so a missing competing phase is likelier than usual.", "Francium has no stable isotope, so this crystal is radioactive.", "The gap in r²SCAN+rVV10 is typically 20 to 30% too narrow, by our tests."], "values": {"formation_energy_eV_per_atom": -1.59, "energy_above_hull_meV_per_atom": 0, "band_gap_eV": 3.79, "gap_is_direct": false, "least_direct_gap_eV": 3.88, "density_g_per_cm3": 4.22, "volume_Å3_per_atom": 25.04, "magnetic_order": "none", "formation_energy_with_spin_orbit_eV_per_atom": -1.592, "band_gap_with_spin_orbit_eV": 3.75, "least_direct_gap_with_spin_orbit_eV": 3.8, "dimensions_of_bonding": 3, "is_polar": false, "nearest_neighbours_Å": {"Li–S": 2.46, "Mg–S": 2.46, "Fr–S": 3.74}, "neighbours": {"Fr": "8 S at 3.74 Å [FrS₈ cube]", "Li": "4 S at 2.46 Å [LiS₄ tetrahedron, angles 106 to 117°]", "Mg": "4 S at 2.46 Å [MgS₄ tetrahedron, angles 106 to 117°]", "S": "2 Li at 2.46 Å, 2 Mg at 2.46 Å and 4 Fr at 3.74 Å"}, "shortest_distances_of_other_pairs_Å": {"Li–Mg": 2.97}, "lowest_mixture_of_other_formulas": [{"formula": "Fr2Mg3S4", "space_group": "Ibam", "share_of_atoms": 0.45, "formation_energy_eV_per_atom": -1.608, "structure_is_by_analogy": true}, {"formula": "Li2S", "space_group": "Fm-3m", "share_of_atoms": 0.3, "formation_energy_eV_per_atom": -1.511, "structure_is_from": "the Materials Project"}, {"formula": "Fr2MgS2", "space_group": "Ibam", "share_of_atoms": 0.25, "formation_energy_eV_per_atom": -1.486, "structure_is_by_analogy": true}], "energy_above_that_mixture_meV_per_atom": -42}, "structure": {"cell": {"a": 4.195, "c": 14.233}, "sites": [["Fr", "2a", 0, 0, 0], ["Li", "2c", 0, 0.5, 0.25], ["Mg", "2d", 0, 0.5, 0.75], ["S", "4e", 0, 0, 0.3402]], "relaxed_in": "r²SCAN+rVV10", "before_relaxation": {"source": "a guess, made by putting other elements into another crystal's structure, with its cell estimated from like compounds, by learned potentials and a fit to DFT's volumes", "space_group": "I-4m2", "cell": {"a": 4.243, "c": 14.326}, "sites": [["Fr", "2a", 0, 0, 0], ["Li", "2c", 0, 0.5, 0.25], ["Mg", "2d", 0, 0.5, 0.75], ["S", "4e", 0, 0, 0.3412]]}}, "notes_on_the_results": {"notes": ["Through its 4 S, Li shares edges with 4 Mg, and corners with 4 Li (Li–S–Li 117°). Through its 4 S, Mg shares edges with 4 Li, and corners with 4 Mg (Mg–S–Mg 117°). That count leaves out Fr.", "The formation energy is relative to bcc Fr (a calculated form, as the solid has never been made), bcc Li, hcp Mg and orthorhombic S₈.", "The relaxed crystal is itself among the listed phases, one built by analogy with a form of CsLiMgS₂.", "No moments survive from a start with parallel spins.", "The band gap is indirect, from a point near k = (0.2, 0.2, 0) to the zone-boundary point k = (0, 0, 1). The least direct gap lies at Γ. Here k is in the reciprocal axes of the conventional cell."]}, "run_times": {"relaxation_and_ground_state": ["The learned potential PET-MAD, first guess at the structure, which DFT may not use (5 atoms): 18 s on 4 vCPUs (AMD EPYC).", "r²SCAN+rVV10 single point, 3 runs (5 atoms): from 17 s (75 k-points) to 34 s (64 k-points, spin-polarised) on 4 vCPUs (Intel Xeon), summing to 70 s.", "r²SCAN+rVV10 relaxation (5 atoms, 64 k-points, 5 steps): 62 s on 4 vCPUs (Intel Xeon).", "r²SCAN+rVV10 single point with band energies, 2 runs (5 atoms, 64 k-points): 21 s (bands at 13 k-points) and 27 s (bands at 54 k-points) on 4 vCPUs (Intel Xeon).", "r²SCAN+rVV10+SOC single point with band energies (5 atoms, 75 k-points, bands at 9 k-points): 39 s on 4 vCPUs (Intel Xeon).", "Together these used 16 vCPU-minutes."]}}